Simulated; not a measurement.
{"formula": "C16H14N8S2", "space_group": "P2_1/c", "property": "refractive index and optical absorption", "method": {"name": "r²SCAN+rVV10 by independent particles, moved to HSE06's gap, without excitons, local fields, phonons or spin–orbit coupling", "program": "dft", "known_error": "In our tests on three crystals of molecules or rare-gas atoms the refractive index was 6 to 9% too high, partly because their relaxed cells are denser than the measured ones."}, "notes": ["Local fields, which are strong in a molecule or a molecular ion, would lower the index most along its bonds, and can halve the birefringence.", "The onsets rest on HSE06's gap, which is too narrow in such crystals, and leave out excitons, which lower a real edge and so take back much of that error, or reverse it. In our two tests, that gap lay 0.3 and 0.4 eV above the measured edge of absorption.", "Coordinates of k are in the reciprocal axes of the conventional cell.", "The remaining notes are on the crystal's structure and ground state.", "In a crystal of molecules, the gap in r²SCAN+rVV10 was typically 35 to 45% narrower than by G₀W₀ in our tests."], "structure": {"cell": {"a": 9.304, "b": 13.439, "c": 6.726, "beta": 102.26}, "sites": [["C", "4e", 0.0289, 0.0383, 0.4354], ["C", "4e", 0.1213, 0.5926, 0.6861], ["C", "4e", 0.3553, 0.6747, 0.6382], ["C", "4e", 0.3458, 0.2112, 0.7973], ["C", "4e", 0.4055, 0.7275, 0.1535], ["C", "4e", 0.3978, 0.114, 0.8125], ["C", "4e", 0.452, 0.5949, 0.6547], ["C", "4e", 0.4447, 0.21, 0.3143], ["H", "4e", 0.0515, 0.5559, 0.203], ["H", "4e", 0.0611, 0.1071, 0.5193], ["H", "4e", 0.2291, 0.226, 0.7722], ["H", "4e", 0.3272, 0.6669, 0.1393], ["H", "4e", 0.3209, 0.0526, 0.8028], ["H", "4e", 0.4107, 0.5194, 0.6371], ["H", "4e", 0.4039, 0.1344, 0.3025], ["N", "4e", 0.0201, 0.1103, 0.8881], ["N", "4e", 0.024, 0.188, 0.017], ["N", "4e", 0.1058, 0.7176, 0.4741], ["N", "4e", 0.2014, 0.658, 0.6019], ["S", "4e", 0.1961, 0.504, 0.8642]], "relaxed_in": "r²SCAN+rVV10", "starting_structure": "a measured one from the Crystallography Open Database"}, "values": {"refractive_index_at_long_wavelengths": 1.83, "electronic_permittivity": 3.35, "refractive_index_at_589_nm": 1.88, "refractive_index_at_589_nm_by_polarisation": {"at 5° from c": 1.68, "along b": 1.91, "nearly perpendicular to the bc plane": 2.03}, "birefringence_at_long_wavelengths": 0.313, "birefringence_at_589_nm": 0.349, "abbe_number": 23, "onset_of_direct_absorption_at_1_per_μm_eV": 4.52, "onset_above_band_gap_eV": 0.06, "onset_of_direct_absorption_at_10_per_μm_eV": 4.72, "direct_absorption_at_589_nm_per_μm": 0, "efficiency_of_an_ideal_solar_cell_0.5_μm_thick_by_direct_absorption_percent": 0.0}, "ground_state": {"method": "r²SCAN+rVV10", "program": "dft", "energy_above_hull_meV_per_atom": 294, "magnetic_order": "none"}, "notes_on_the_results": {"notes": ["Every transition is moved up by 0.83 eV, which makes the least direct gap 4.51 eV, as in HSE06. The band gap in HSE06 is 4.46 eV, and without phonons nothing is absorbed between the two.", "The transition across r²SCAN+rVV10's least direct gap, at a point near k = (0.41, 0, 0.07), is weak: its Kane energy 2|p|²/m is 0.27 eV, as a mean over polarisations. The first transition at that point whose mean Kane energy is 1 eV or more lies 0.33 eV higher.", "Some polarisation reaches 1 per μm at 4.51 eV, and at 4.74 eV all of them do, a spread of 0.23 eV. The first polarisation lies along b and the last nearly perpendicular to the ab plane, 90° apart.", "Up to 12 eV, the mean ε₂, smoothed by 0.1 eV, has peaks of 2.9 at 4.9 eV, 4.3 at 5.5 eV, 4.7 at 6.2 eV and 2.0 at 8.6 eV.", "The remaining notes are on the crystal's structure and ground state.", "Its volume ends 6% smaller and its cell's c ends 6% shorter than in the measured structure from which it began. The calculation leaves out thermal and zero-point expansion."]}, "run_times": {"this_property": ["HSE06 single point with band energies (80 atoms, 6 k-points, bands at 7 k-points): 56 s on 32 vCPUs (Intel Xeon).", "r²SCAN+rVV10 single point with independent-particle optics (80 atoms, 24 k-points, 326 bands, k·p interpolation between the k-points): 83 s on 16 vCPUs (Intel Xeon).", "r²SCAN+rVV10 single point with independent-particle optics (80 atoms, 24 k-points, 1 k-point for the optics, 122 empty bands): 60 s on 16 vCPUs (Intel Xeon).", "Together these used 68 vCPU-minutes."]}}